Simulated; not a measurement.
{"fragment": "SiH3SiHSiH3", "formula": "Si3H7", "covered_by": "(Cp)*, 6 in the cell, or 3.6 a nm²", "abbreviations": {"Cp": "cyclopentadienyl, C5H5"}, "face": "tetragonal MoSi₂(112)", "about": "Part of a network of reactions for the thermal atomic layer deposition of MoSi2 on itself. The slab was cut from the crystal at rev-vdW-DF2's lattice (a = 3.215, c = 7.867 Å), and is 8.3 Å thick, with its lowest 57% of atoms held and Si outermost. In rev-vdW-DF2 it had the lowest surface energy of 19 endings of 9 low-index faces that aren't polar, each in its smallest cell, at chemical potentials midway between those of the film's equilibria with its two neighbouring solids. In rev-vdW-DF2's tests of this slab with Cl, CO and an adatom, a finer k-mesh than the energies' moved an energy of adsorption by up to 0.02 eV (1.8%), a wider cell (where the site was the same) by 0.03 eV (2.3%), and more held layers by 0.09 eV (7.4%), where the percentages are of those energies' mean size. Its outer atoms shift off their symmetric places, in patterns that lie within 0.02 eV a cell of one another. The film is taken to be this form of the crystal, though it may grow in another, or be amorphous.", "method": "Plane-wave PAW DFT in our DFT code. rev-vdW-DF2 made the structures and vibrations, from starts that learned potentials proposed, and r²SCAN+rVV10, optB88-vdW and RPBE are single points on those structures. optB88-vdW is close kin to rev-vdW-DF2, so their agreement shows little. RPBE has no dispersion, so it binds large fragments too weakly, to the slab and to each other. A star marks what is adsorbed. Energies are electronic, with no zero-point energy unless they say so. PET-MAD ran with D3 dispersion. The slab is Mo32Si80, with its lowest 64 atoms held, in a cell of 1.65 nm² by 27.5 Å, with a dipole correction. Its k-mesh is 2×2 shifted for structures and 2×2 shifted for energies, which are extrapolated from a Gaussian smearing of 0.2 eV. Each energy had a search for lower electronic states. rev-vdW-DF2's also tested for a magnet, and the other methods have spin only where it found one. In a bond or a structure the slab's atoms are marked (s) and the layer's (l), and z is from the slab's highest atom under the layer alone. Atoms count as bonded within 1.22 times the sum of their covalent radii plus 0.1 Å, and hollows of different stacking aren't told apart. Wavenumbers are with the slab held still, so by the reduced mass the stretch of a bond to one of its atoms is too low, by up to about half where that atom is much the lighter. The layer is held still too, so the stretch of a heavy atom's bond to one of its light atoms can be several times too low. The layer's copies are spectators, and whatever the equation names is added to them. Every structure has that same count, which stay whole on the slab but are arranged anew, and its energy is taken against the layer alone, as its own search arranged it, which needn't be the lowest way. What is added can squeeze the spectators into the rest of a small cell, which can cost more than on a wide face at this coverage. Only a metal atom that is added, bare or in a complex, may bond to spectators, and not if one of its ligands is their like. Any other bond to one counts as another species, and so as another step. Whether such a layer would form, or last at a process's temperature, isn't tested here.", "the_layer_alone_in_rev-vdW-DF2": {"copies_by_their_bonds": {"C to 1 Si": 6}}, "known_errors": ["Against 9 binding energies of H, O and small molecules on Ru, Rh and Ir, derived from measurements, the mean absolute error was 0.33 eV (29% of the mean size) in rev-vdW-DF2, 0.49 (43%) in r²SCAN+rVV10, 0.33 (29%) in optB88-vdW and 0.29 (25%) in RPBE. In rev-vdW-DF2, all of them were too strong. RPBE's error is mostly that of NH₃ and two alkanes, which it binds too weakly or not at all. In rev-vdW-DF2, 7 differences between them of over 0.2 eV (0.61 on average) were 25% off, and 100% had the right sign. So rev-vdW-DF2 missed our pass mark (0.2 eV and 25%, with differences under 50% off and 85% right in sign). Trends between faces are barely tested. No measured case had a halogen, a precursor or a large ligand, or was on Mo or a compound.", "That check is of clean faces. Among spectators only two values were checked, water's binding among O on Ru and CO's barrier to burning among O on Rh (with 0.44 of a layer, against the measured 0.5), and the mean absolute error was 0.18 eV (20% of the mean size) in rev-vdW-DF2, 0.33 (37%) in r²SCAN+rVV10, 0.18 (21%) in optB88-vdW and 0.27 (30%) in RPBE. These are too few for a pass.", "A lower arrangement may exist. A fragment that is no step's reactant has seldom had such a start.", "Of 161 random states and tops on covered faces, a search twice as long from another seed found one lower by over 0.1 eV for 29 (18%), by 1.12 eV at most, and only a higher one for 25. It found one for 1 of the 2 that had none.", "In 14 random cases with no spin in the narrower cells, VASP's r²SCAN+rVV10 gave the saddles' heights over their two ends within 0.008 eV of this program's on average (1.0% of their mean size), and 0.04 eV at worst."], "search": "The learned potential PET-MAD relaxed 72 starts, and then 32 changes to the lowest. Some were set aside, as it bonded to a spectator (19 starts); two spectators came within bonding distance (4 starts); it broke up (1 start). Another learned potential relaxed the lowest again. DFT relaxed 4 of the proposed structures.", "reaction": "3 SiH4(g) → SiH3SiHSiH3* + 2.5 H2(g)", "its_energy_eV": {"covered": {"rev-vdW-DF2": 0.27, "r²SCAN+rVV10": 0.3, "optB88-vdW": 0.15, "RPBE": 1.82, "range": "1.67 eV, 263% of their mean size (0.15 eV without RPBE)", "signs": "agree"}, "clean": {"rev-vdW-DF2": -1.08, "r²SCAN+rVV10": -1.09, "optB88-vdW": -1.12, "RPBE": -0.27}}, "rise_from_the_clean_face_eV": {"rev-vdW-DF2": 1.35, "r²SCAN+rVV10": 1.39, "optB88-vdW": 1.27, "RPBE": 2.1, "range": "0.83 eV, 54% of their mean size (0.12 eV without RPBE)", "signs": "agree"}, "in_rev-vdW-DF2": {"bonded": "Si to 1 Si", "bonded_on_the_clean_face": "Si to 1 Si", "bonds_to_the_slab_Å": {"Si5–Si(s)": [2.41]}, "own_bonds_Å": {"Si1–H2": 1.5, "Si1–H3": 1.49, "Si1–H4": 1.5, "Si1–Si5": 2.37, "Si5–H6": 1.5, "Si5–Si7": 2.34, "Si7–H8": 1.52, "Si7–H9": 1.49, "Si7–H10": 1.5}, "bader_charge_e": -0.05, "bader_charges_e": {"Si1": 1.95, "Si5": 0.68, "Si7": 1.79}, "work_function_eV": {"the_layer_alone": 4.54, "with_it": 4.59}, "wavenumbers_cm-1": "68 87 112 116 129 151 213 232 307 405 430 475 490 517 524 649 685 816 839 862 882 900 932 1956 2105 2126 2129 2139 2170 2171", "to_the_nearest_spectators_Å": ["H6–H(l) 1.93", "Si7–H(l) 2.70", "Si7–H(l) 3.07"], "structure_Å": "Si1 0.00 0.00 4.38; H2 -0.62 -1.12 5.16; H3 -0.95 1.14 4.37; H4 1.26 0.39 5.09; Si5 0.67 -0.78 2.25; H6 2.02 -0.17 2.06; Si7 1.28 -3.02 2.54; H8 2.66 -3.27 1.96; H9 0.39 -3.96 1.80; H10 1.35 -3.43 3.98; Si(s) -0.28 -0.62 0.04; H(l) 3.00 1.49 1.93; H(l) -1.40 -3.33 2.54; H(l) 3.62 -1.76 4.08"}, "notes": ["Some of the clean face's values are from a cell of another width."], "run_times": ["a search for a fragment's layers with the learned potential PET-MAD (212 atoms): 7,600 s on 16 vCPUs (AMD EPYC).", "anneals by molecular dynamics, and relaxations with a learned potential, and not DFT (172 atoms): 122 s on one shared H100.", "relaxations with a learned potential, and not DFT, 2 runs (172 to 182 atoms): 3 s each on one shared H100.", "rev-vdW-DF2 relaxation of a slab in our DFT code, 9 runs (172 to 182 atoms): 409 to 1,315 s each on 16 vCPUs (AMD EPYC, Intel Xeon).", "rev-vdW-DF2 single point on a slab in our DFT code, with a search for lower electronic states, 3 runs (172 to 182 atoms): 104 to 389 s each on 16 vCPUs (AMD EPYC, Intel Xeon).", "a search for a fragment's poses with the learned potential PET-MAD (122 atoms): 447 s on 16 vCPUs (AMD EPYC).", "a search for a fragment's poses among spectators with the learned potential PET-MAD (182 atoms): 1,854 s on 16 vCPUs (Intel Xeon).", "r²SCAN+rVV10 single point on a slab in our DFT code, with a search for lower electronic states, 2 runs (172 to 182 atoms): 201 to 284 s each on 16 vCPUs (AMD EPYC, Intel Xeon).", "optB88-vdW single point on a slab in our DFT code, with a search for lower electronic states, 2 runs (172 to 182 atoms): 65 to 145 s each on 16 vCPUs (AMD EPYC, Intel Xeon).", "RPBE single point on a slab in our DFT code, with a search for lower electronic states, 2 runs (172 to 182 atoms): 49 to 59 s each on 16 vCPUs (AMD EPYC, Intel Xeon).", "rev-vdW-DF2 force constants of an adsorbate by finite differences in our DFT code, 2 runs (182 atoms): 520 to 806 s each on 16 vCPUs (AMD EPYC, Intel Xeon)."]}